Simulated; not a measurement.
{"material": "amorphous Bi₆₈Nb₂₀Ti₁₂ oxide", "nominal_atomic_percent": {"Bi": 24.64, "Nb": 7.25, "O": 63.77, "Ti": 4.35}, "how_its_cells_were_made": "The learned potential PET-MAD-S 1.6 cooled 6 melts of about 100 atoms (starting temperature 3400 to 4200 K) at 75 to 92 K/ps, with its pressure corrected to DFT's, to 45% of their starting temperature, and then to 300 K in a few ps. VASP, in r²SCAN+rVV10 without spin, then relaxed each glass's atoms and volume at 0 K. Springs kept the hot anions from pairing. So fast a quench leaves more disorder than a real glass has, and the composition may really crystallise or unmix.", "cell": "Number 2 of 5. One cell's values scatter about the glass's.", "atoms_in_the_cell": {"Bi": 25, "Nb": 7, "O": 65, "Ti": 5}, "structure": {"method": "A learned potential's quench, last relaxed in r²SCAN+rVV10 by our DFT code.", "cubic_cell_side_angstrom": 11.774, "positions_angstrom": {"Bi": [[9.92, 1.83, 10.37], [6.64, 4.89, 2.5], [6.83, 3.2, 11.2], [0.76, 8.6, 0.39], [11.55, 5.26, 10.05], [11.09, 8.39, 7.59], [3.24, 4.45, 3.7], [4.13, 4.0, 7.89], [9.68, 5.81, 0.96], [9.18, 7.2, 4.51], [5.35, 10.25, 9.9], [3.95, 8.13, 2.2], [6.56, 9.97, 6.09], [2.79, 4.42, 11.71], [8.22, 3.98, 8.0], [9.41, 0.27, 6.86], [0.4, 3.02, 1.93], [9.52, 10.67, 3.67], [3.37, 1.15, 5.71], [2.7, 7.28, 9.24], [4.22, 1.5, 2.27], [9.04, 9.63, 10.53], [4.38, 6.93, 5.81], [0.54, 2.09, 7.53], [0.69, 5.47, 6.4]], "Nb": [[2.42, 1.23, 10.71], [7.03, 1.85, 4.96], [2.59, 10.2, 7.28], [11.37, 11.7, 1.08], [8.3, 1.66, 1.95], [7.21, 7.52, 8.34], [9.87, 3.57, 4.43]], "O": [[3.72, 7.11, 0.37], [2.57, 2.0, 0.67], [3.95, 10.79, 6.01], [6.14, 0.3, 9.32], [8.71, 10.0, 5.93], [10.94, 4.88, 2.61], [9.04, 7.68, 8.43], [0.41, 6.92, 8.57], [0.69, 3.88, 11.63], [2.27, 3.14, 6.93], [4.51, 6.53, 3.42], [6.4, 3.12, 8.9], [6.82, 2.97, 6.43], [8.04, 3.69, 1.29], [9.19, 2.33, 5.65], [4.62, 1.75, 7.38], [4.75, 3.57, 2.16], [3.69, 11.75, 10.5], [6.81, 9.62, 8.18], [11.15, 9.78, 1.4], [1.86, 5.53, 10.11], [10.95, 7.43, 3.44], [10.72, 11.17, 8.35], [1.45, 5.97, 4.43], [8.86, 5.12, 4.75], [6.54, 1.34, 1.82], [4.05, 9.46, 8.36], [8.12, 9.27, 3.07], [3.08, 2.77, 9.92], [8.08, 0.48, 3.91], [1.75, 7.86, 2.35], [10.75, 6.81, 6.18], [6.41, 7.62, 6.51], [1.56, 10.14, 9.0], [4.47, 6.06, 9.93], [1.03, 11.44, 11.5], [9.99, 2.41, 2.94], [1.65, 8.82, 6.59], [11.22, 9.16, 10.28], [9.03, 7.92, 0.17], [6.94, 5.7, 8.28], [8.29, 1.57, 11.69], [8.33, 6.61, 2.4], [8.48, 1.5, 8.36], [2.69, 2.32, 3.55], [9.42, 0.01, 1.8], [11.51, 3.9, 8.45], [0.47, 0.45, 2.53], [4.71, 4.9, 5.88], [0.82, 1.15, 9.48], [10.23, 11.47, 10.92], [3.07, 6.22, 7.48], [7.04, 0.37, 6.49], [6.04, 7.9, 1.13], [6.26, 5.32, 0.28], [11.68, 6.73, 0.81], [6.51, 7.82, 10.11], [10.97, 1.81, 0.53], [11.51, 3.77, 5.27], [5.3, 1.48, 4.39], [1.94, 4.96, 2.03], [1.77, 0.17, 6.99], [8.59, 3.91, 10.22], [7.61, 3.04, 3.62], [7.56, 10.07, 0.32]], "Ti": [[0.59, 6.45, 2.84], [0.12, 10.92, 9.74], [5.43, 6.75, 11.32], [7.72, 8.61, 1.35], [6.37, 1.46, 8.03]]}}, "density": {"method": "The volume that VASP's r²SCAN+rVV10 gave after the learned potential's quench.", "known_error": "It was 4% from the measured density (root mean square) in 45 oxide glasses and dense films.", "g_per_cm3": 7.28}, "thermal_conductivity": {"method": "Calculated by the harmonic theory of Allen and Feldman, in r²SCAN+rVV10 without spin, by our plane-wave PAW DFT code. That relaxed the cell's atoms again at its volume, to 0.003 eV/Å, and found its force constants by perturbation theory, at 500 eV and Γ. They were interpolated to 4×4×4 wavevectors, with the long-ranged forces of the Born charges. A mode's diffusivity sums its couplings to the others by the heat flux, and we gave that sum's delta function a Gaussian's standard deviation of 0.89 meV, which is four spacings of the lower half of the modes. The modes have Bose–Einstein statistics, and the structure is frozen at every temperature. Anharmonicity, the long free paths of sound waves, any electrons' heat and a film's interfaces are left out.", "known_error": "It usually reads low, and it failed its check on films. For about 55 bulk oxide glasses at room temperature, it gave a median 0.8 of the measured value, and 0.65 to 1.1 for eight in ten. About a quarter of those were measured as diffusivities, which we multiplied by our own heat capacities. For 19 oxide and nitride films the median was 0.8 too, but that range was 0.5 to 1.6, and it predicted the changes between one laboratory's films no better than assuming none. In–Zn and In–Ga–Zn oxides read 0.45 to 0.75, and no oxide of Hf or Zr could be checked. Other temperatures are nearly unchecked, and the cold values can be much lower still, as Si₃N₄'s was at 100 K.", "at_300_k_w_per_m_k": 0.602, "along_x_y_and_z_at_300_k_w_per_m_k": [0.622, 0.573, 0.61], "by_temperature_w_per_m_k": {"100 K": 0.323, "150 K": 0.431, "200 K": 0.509, "250 K": 0.563, "300 K": 0.602, "400 K": 0.649, "500 K": 0.676, "600 K": 0.692}}, "dielectric_response": {"method": "Perturbation theory in r²SCAN+rVV10 by our DFT code, on a shifted 2×2×2 mesh, with the ions' part from the harmonic modes at Γ. One soft mode can dominate that part in a cell.", "known_error": "These weren't themselves checked against measurements. In 356 oxide cells both constants were a median 2% above those of a method in VASP, whose static constant erred by about 25% against measured oxides. That one was 1.6 to 1.8 times too high for five of nine films with much La or Zr, and only 0.4 to 0.6 of the four highest measured constants, those of Nb₂O₅, SrTa₂O₆, LaLuO₃ and a bismuth borate.", "electronic_dielectric_constant": 5.14, "static_dielectric_constant": 32.5, "mean_born_charges_e": {"Bi": 4.21, "Nb": 5.64, "O": -2.6, "Ti": 4.9}}, "notes_on_the_results": {"remarks": ["One melt gave no relaxation. The relaxation stalled."]}, "run_times": ["r²SCAN+rVV10 relaxation, perturbation theory with a field and Allen–Feldman sums in our DFT code (102 atoms): 761 s on 16 vCPUs (AMD EPYC)."]}